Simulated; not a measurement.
{"material": "amorphous Si₅₆N₂₇C₁₀H₇ at 2.392 g/cm³", "family": "covalent amorphous films", "design": {"base": "Si", "second": "C", "second_percent": 10, "third": "N", "third_percent": 27, "fourth": "H", "fourth_percent": 7, "packing": 91}, "nominal_atomic_percent": {"C": 10.0, "H": 7.0, "N": 27.0, "Si": 56.0}, "method": "One cell of this glass, which learned potentials quenched from the melt and DFT then relaxed. One cell's values scatter about the glass's. Springs hindered gas molecules from forming while it was hot, and where there is Si they also hinder any O from bonding to C or H. The density is an input. So fast a quench leaves far more dangling bonds than a real film has, and the composition may really crystallise or unmix. VASP then calculated the cells in r²SCAN+rVV10 at one k-point, without spin. A cell counts as relaxed if no force is over 0.15 eV/Å. A learned potential proposes how the ions follow a strain or a field, and directions in which it slides are pinned. That can leave one cell's modulus a fifth too high. The moduli are Voigt's averages, an upper bound. Neighbours are counted within 0.4 Å of the sum of their covalent radii but not across four-membered rings, and their means are over the atoms other than hydrogen. The mean bond length averages each kind of bond's median, and leaves out bonds to hydrogen. The formation energy is from the elements' crystals and molecules, whose runs had their own cutoff and k-meshes, with no correction. The electrons' responses are plain r²SCAN's. The spectrum is of independent electrons on a finer mesh, with the empty bands raised by HSE06's shift. The index is at 633 nm, from ε∞ in a finite field, with that spectrum's dispersion. A defect's absorption can pull a cell's index below √ε∞.", "check_against_measurements": {"summary": "Against measurements on deposited films, at their measured densities, this method's mean error, and its root-mean-square error in a change, were: Young's modulus 15% high and 31% (9 cases, and 4 with no value); index 31% high and 76% (10 cases, and 7 with no value); dielectric constant κ 4% low and 23% (13 cases, and 1 with no value). Over amorphous materials of all sorts, they were 1% high and 2% for 50 bond lengths, and 1% high and 13% for 53 coordination numbers. The index did no better than predicting no change. No formation energy or thermal conductivity was compared.", "properties": {"Young's modulus": {"bar": "missed, with an error in a change of 31%, against a bar of 22% and 143% for predicting no change", "least_change_taken_as_resolved": "37%"}, "dielectric constant κ": {"bar": "missed, with an error in a change of 23%, against a bar of 15% and 40% for predicting no change", "least_change_taken_as_resolved": "27%"}, "mean bond length": {"bar": "missed, with an error in a change of 2.7% among films, against a bar of 2% and 22% for predicting no change", "least_change_taken_as_resolved": "4%"}, "mean coordination number": {"bar": "missed, with an error in a change of 13% (15% among films), against a bar of 10% and 69% for predicting no change", "least_change_taken_as_resolved": "17%"}}, "failed": {"refractive index": "an error in a change of 76%, against a bar of 3.5% and 18% for predicting no change"}}, "atoms_in_the_cell": {"C": 11, "H": 7, "N": 29, "Si": 60}, "density_g_per_cm3": 2.392, "youngs_modulus_gpa": 155.361, "mean_coordination": 3.68, "mean_bond_length_angstrom": 1.99, "formation_energy_ev_per_atom": -0.321, "pressure_gpa": -4.116, "refractive_index": 2.895, "bulk_modulus_gpa": 88.995, "shear_modulus_gpa": 64.25, "electronic_dielectric_constant": 9.041, "hse06_gap_between_levels_at_gamma_ev": 0.79, "failures": ["It gave no ions' response. The learned potential, which proposes the ions' moves, kept sliding into other minima."], "structure_from_the_learned_potential": {"cubic_cell_side_angstrom": 11.569, "positions_angstrom": {"C": [[7.0, 3.807, 4.699], [10.366, 1.608, 2.521], [3.882, 3.47, 10.166], [5.129, 4.103, 1.828], [10.641, 1.794, 8.932], [5.619, 4.347, 5.052], [0.486, 6.311, 3.421], [4.425, 4.861, 10.533], [0.244, 7.024, 8.879], [3.132, 5.809, 10.096], [8.675, 7.439, 8.383]], "H": [[10.636, 7.443, 6.453], [0.616, 7.314, 2.992], [4.789, 9.183, 10.711], [5.577, 8.849, 2.416], [0.73, 6.436, 4.484], [0.071, 7.518, 9.849], [2.51, 7.961, 0.668]], "N": [[0.248, 5.297, 11.112], [7.326, 7.135, 1.913], [3.802, 4.908, 7.602], [8.568, 0.826, 0.323], [8.765, 5.56, 6.361], [8.862, 7.577, 11.324], [2.865, 4.377, 3.717], [9.882, 4.694, 9.09], [8.643, 2.994, 6.908], [5.711, 2.717, 7.572], [9.926, 3.238, 0.012], [6.387, 7.183, 10.036], [0.311, 3.969, 2.072], [3.553, 7.124, 9.511], [0.841, 2.629, 4.48], [4.68, 6.987, 0.679], [8.031, 2.393, 9.486], [7.146, 4.852, 8.618], [9.975, 4.236, 4.19], [6.167, 2.176, 11.405], [4.986, 6.434, 3.442], [1.103, 4.03, 8.77], [7.278, 4.963, 11.559], [9.223, 7.131, 3.941], [1.613, 7.729, 0.238], [2.538, 5.344, 1.221], [7.817, 2.905, 1.975], [3.255, 2.781, 6.08], [9.714, 5.603, 1.591]], "Si": [[1.635, 5.01, 2.636], [7.448, 2.399, 3.617], [5.632, 7.247, 2.08], [11.53, 1.527, 5.526], [4.875, 7.718, 10.668], [11.136, 3.117, 3.383], [4.689, 9.554, 5.204], [2.687, 1.619, 7.298], [5.575, 11.47, 6.239], [11.471, 0.49, 1.469], [9.723, 11.087, 0.166], [0.92, 2.279, 9.01], [9.167, 2.178, 1.214], [10.204, 5.81, 3.305], [7.505, 10.563, 7.169], [2.818, 4.342, 8.976], [5.936, 0.618, 3.92], [8.183, 6.833, 5.306], [1.303, 1.294, 11.244], [5.327, 7.751, 6.543], [0.849, 10.728, 10.264], [4.207, 5.201, 0.783], [6.458, 9.779, 3.603], [1.611, 10.056, 8.059], [8.655, 4.076, 5.472], [4.599, 4.668, 3.431], [10.857, 10.124, 7.626], [2.776, 10.67, 4.159], [1.671, 11.447, 6.119], [11.521, 5.215, 9.384], [6.572, 3.544, 0.95], [1.766, 6.052, 11.457], [7.843, 10.66, 9.495], [1.91, 7.737, 8.304], [8.391, 8.222, 2.81], [7.599, 8.264, 7.008], [9.715, 8.785, 0.759], [9.924, 1.83, 7.17], [4.651, 3.73, 6.576], [4.844, 1.275, 8.195], [2.567, 2.86, 4.482], [4.624, 1.885, 10.651], [3.697, 1.118, 3.206], [1.706, 10.589, 1.964], [7.918, 8.081, 9.949], [5.948, 6.236, 4.902], [7.293, 3.166, 8.099], [8.271, 6.205, 0.776], [6.363, 5.404, 10.112], [10.279, 11.512, 9.419], [10.429, 7.872, 7.863], [8.648, 5.594, 8.117], [7.414, 1.219, 10.643], [3.234, 0.721, 0.828], [9.528, 1.131, 4.175], [9.428, 11.276, 6.115], [3.778, 6.614, 7.707], [0.579, 9.096, 0.481], [10.85, 4.532, 0.758], [9.602, 3.087, 9.846]]}}, "structure_relaxed_by_dft": {"cubic_cell_side_angstrom": 11.569, "positions_angstrom": {"C": [[7.028, 3.842, 4.648], [10.379, 1.597, 2.513], [3.859, 3.458, 10.155], [5.125, 4.101, 1.831], [10.638, 1.789, 8.944], [5.618, 4.372, 5.061], [0.478, 6.323, 3.408], [4.432, 4.857, 10.511], [0.244, 7.026, 8.926], [3.12, 5.811, 10.091], [8.673, 7.429, 8.385]], "H": [[10.675, 7.435, 6.473], [0.594, 7.315, 2.945], [4.795, 9.207, 10.742], [5.55, 8.854, 2.349], [0.717, 6.475, 4.472], [0.034, 7.514, 9.895], [2.511, 7.955, 0.688]], "N": [[0.251, 5.286, 11.118], [7.309, 7.101, 1.914], [3.806, 4.915, 7.591], [8.59, 0.833, 0.295], [8.758, 5.555, 6.352], [8.843, 7.563, 11.331], [2.861, 4.382, 3.725], [9.883, 4.69, 9.092], [8.659, 3.002, 6.914], [5.709, 2.715, 7.578], [9.935, 3.24, 0.009], [6.361, 7.187, 10.024], [0.312, 3.965, 2.076], [3.539, 7.133, 9.512], [0.87, 2.605, 4.468], [4.674, 6.969, 0.668], [8.034, 2.372, 9.471], [7.151, 4.836, 8.614], [9.986, 4.236, 4.187], [6.183, 2.193, 11.404], [4.985, 6.447, 3.451], [1.093, 4.029, 8.76], [7.27, 4.963, 11.545], [9.203, 7.121, 3.933], [1.625, 7.724, 0.228], [2.529, 5.333, 1.222], [7.837, 2.91, 1.959], [3.261, 2.778, 6.086], [9.714, 5.599, 1.585]], "Si": [[1.635, 5.011, 2.643], [7.425, 2.439, 3.596], [5.613, 7.229, 2.074], [11.522, 1.548, 5.522], [4.857, 7.728, 10.669], [11.141, 3.105, 3.394], [4.727, 9.582, 5.214], [2.703, 1.614, 7.303], [5.619, 11.505, 6.238], [11.489, 0.509, 1.451], [9.719, 11.077, 0.169], [0.921, 2.275, 8.997], [9.179, 2.176, 1.204], [10.201, 5.804, 3.298], [7.551, 10.563, 7.153], [2.81, 4.35, 8.966], [5.973, 0.636, 3.916], [8.17, 6.825, 5.301], [1.283, 1.302, 11.225], [5.313, 7.775, 6.563], [0.815, 10.714, 10.263], [4.194, 5.179, 0.766], [6.44, 9.779, 3.548], [1.633, 10.058, 8.096], [8.649, 4.068, 5.455], [4.605, 4.677, 3.441], [10.858, 10.097, 7.68], [2.785, 10.662, 4.159], [1.677, 11.466, 6.128], [11.519, 5.213, 9.39], [6.578, 3.558, 0.95], [1.767, 6.043, 11.457], [7.813, 10.637, 9.51], [1.918, 7.735, 8.373], [8.363, 8.189, 2.802], [7.594, 8.265, 7.013], [9.69, 8.763, 0.768], [9.965, 1.873, 7.173], [4.664, 3.743, 6.569], [4.846, 1.278, 8.219], [2.591, 2.856, 4.478], [4.614, 1.909, 10.699], [3.717, 1.122, 3.212], [1.737, 10.582, 1.954], [7.902, 8.055, 9.951], [5.927, 6.249, 4.92], [7.3, 3.155, 8.088], [8.262, 6.18, 0.772], [6.351, 5.397, 10.088], [10.232, 11.524, 9.424], [10.439, 7.855, 7.883], [8.649, 5.575, 8.107], [7.406, 1.223, 10.639], [3.223, 0.752, 0.831], [9.538, 1.121, 4.171], [9.498, 11.285, 6.142], [3.767, 6.619, 7.703], [0.571, 9.067, 0.496], [10.855, 4.527, 0.762], [9.596, 3.085, 9.851]]}}, "run_times": ["melt and quenches on learned NEPs in LAMMPS, and an anneal on PET-MAD-S 1.6, 6 runs (104 to 107 atoms): 2,364 to 4,907 s each on 4 vCPUs (AMD EPYC, Intel Xeon).", "r²SCAN+rVV10 relaxation in VASP, 6 runs (104 to 107 atoms): 395 to 1,107 s each on 16 vCPUs (AMD EPYC, Intel Xeon).", "r²SCAN response to a field in VASP, 4 runs (104 to 107 atoms): 1,439 to 2,687 s each on 16 vCPUs (AMD EPYC).", "r²SCAN+rVV10 force constants in VASP, with no result: 677 s on 16 vCPUs (AMD EPYC).", "r²SCAN+rVV10 elastic constants in VASP, 6 runs (104 to 107 atoms): 622 to 1,866 s each on 16 vCPUs (AMD EPYC, Intel Xeon).", "HSE06 levels in VASP, 4 runs (104 to 107 atoms): 103 to 138 s each on 16 vCPUs (AMD EPYC, Intel Xeon).", "r²SCAN optical spectrum in VASP, 4 runs (104 to 107 atoms): 373 to 538 s each on 16 vCPUs (AMD EPYC, Intel Xeon).", "r²SCAN response to a field in VASP (again, by damped steps, as the Born charges had missed their sum rule), 2 runs (104 to 105 atoms): 2,644 to 5,941 s each on 16 vCPUs (AMD EPYC, Intel Xeon).", "r²SCAN+rVV10 force constants in VASP, 3 runs (104 to 107 atoms): 428 to 778 s each on 16 vCPUs (AMD EPYC, Intel Xeon)."]}